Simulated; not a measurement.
{"formula": "Ti3Sb", "space_group": "I4/mcm", "property": "relaxed structure and formation energy", "method": {"name": "r²SCAN", "program": "dft", "known_error": "On compounds other than oxides and halides in our tests, it missed measured formation enthalpies by 0.06 eV per atom and volumes by 1.6% on average. Its competing phases and elements may have used one too. Put on one zero, their energies agreed within 0.13 meV per atom in nine of ten, but about one magnetic run in fifty ended in another state."}, "notes": ["A learned potential took the relaxation's first steps, and DFT finished it. No distortion of lower symmetry was looked for, except any that an order of spins or orbitals brings, so the crystal may be unstable against one.", "The values with spin–orbit coupling rest on a further run, with no atom moved and the spins started along c. All the others leave it out.", "The hull is built from a list of measured and predicted phases of these elements, in the same method. Most of those were relaxed by a learned potential and then loosely by DFT, which in a few left the potential's cell as it was.", "In our tests the cohesive energies of 22 transition metals missed by 0.4 eV per atom on average, and a compound carries its elements' errors in proportion.", "The states at the Fermi level are averaged over about 0.1 eV.", "A label such as Ti1 counts that element's sites, in the structure's order.", "The formation energy is relative to ω-Ti (lower in r²SCAN than its usual form) and rhombohedral Sb.", "A real form can lie above another if it is made at high pressure or temperature. DFT can also misrank two forms, as r²SCAN puts rutile above anatase, and hcp Co above bcc."], "caution": "Some of these results are doubtful; see the notes after them.", "values": {"formation_energy_eV_per_atom": -0.366, "energy_above_hull_meV_per_atom": 78, "cohesive_energy_eV_per_atom": 4.52, "band_gap_eV": 0.0, "states_at_fermi_level_per_eV_per_atom": 0.72, "unenhanced_sommerfeld_coefficient_mJ_per_K2_per_mol_of_atoms": 1.7, "density_g_per_cm3": 6.05, "volume_Å3_per_atom": 18.19, "magnetic_order": "antiferromagnetic", "kind_of_order_is_decided_in_this_method": false, "net_moment_μB_per_formula_unit": 0.0, "formation_energy_with_spin_orbit_eV_per_atom": -0.365, "band_gap_with_spin_orbit_eV": 0.0, "states_at_fermi_level_with_spin_orbit_per_eV_per_atom": 0.72, "dimensions_of_bonding": 3, "is_polar": false, "nearest_neighbours_Å": {"Ti–Ti": 2.62, "Ti–Sb": 2.75}, "neighbours": {"Ti1": "10 Ti (2 at 2.62 and 8 at 2.75 Å)", "Ti2": "10 Ti (2 at 2.62 and 8 at 3.36 Å) and 4 Sb at 2.75 Å", "Ti3": "11 Ti at 2.75 to 3.42 Å and 4 Sb (2 at 2.82 and 2 at 3.05 Å)", "Sb": "10 Ti (2 at 2.75, 4 at 2.82 and 4 at 3.05 Å)"}, "shortest_distances_of_other_pairs_Å": {"Sb–Sb": 3.7}, "lowest_mixture_of_other_formulas": [{"formula": "Ti2Sb", "space_group": "Cmce", "share_of_atoms": 0.75, "formation_energy_eV_per_atom": -0.551, "structure_is_from": "our own calculations"}, {"formula": "Ti", "share_of_atoms": 0.25}], "energy_above_that_mixture_meV_per_atom": 47}, "measured": ["Measured on Ti3Sb (phase not stated): band gap 0 eV (a metal, no gap).", "Measured on Ti3Sb (Pm-3n): band gap 0 eV (a metal, no gap).", "Measured on Ti3Sb (A15, Pm-3n): band gap 0 eV (a metal, no gap).", "Measured on Ti3Sb (Pm-3n): volume 17.76 Å³/atom (diffraction)."], "structure": {"cell": {"a": 10.545, "c": 5.236}, "sites": [["Ti", "4a", 0, 0, 0.25], ["Ti", "4b", 0, 0.5, 0.25], ["Ti", "16k", 0.0761, 0.2161, 0], ["Sb", "8h", 0.1623, 0.6623, 0]], "relaxed_in": "r²SCAN", "before_relaxation": {"source": "a calculated one from the Materials Project", "space_group": "I4/mcm", "cell": {"a": 10.577, "c": 5.25}, "sites": [["Ti", "4a", 0, 0, 0.25], ["Ti", "4b", 0, 0.5, 0.25], ["Ti", "16k", 0.0756, 0.2166, 0], ["Sb", "8h", 0.1628, 0.6628, 0]]}}, "notes_on_the_results": {"notes": ["The crystal lies 78 meV per atom above another structure of this formula, a measured one (COD 1531827) in space group Pm-3n. That structure has a formation energy of −0.444 eV per atom and 17.8 Å³ per atom, and is listed with 8 atoms in its primitive cell. On its own mesh of k-points, that structure's gap is zero in r²SCAN (a full calculation may find another magnetic order, and a gap that differs by about 1 eV).", "The relaxed crystal is itself among the listed phases, one from the Materials Project, and the Materials Project or the COD lists a sample in its space group.", "The magnetic order is undecided, since the lowest states are too close to rank with confidence. Only some starts reach its moments, and DFT often gives such a metal moments that the real one lacks, so this one's may not be real."]}, "run_times": {"relaxation_and_ground_state": ["r²SCAN single point, 5 runs (16 atoms): from 18 s (160 k-points, light settings) to 38 s (160 k-points, spin-polarised, light settings) on 4 vCPUs (AMD EPYC), summing to 2.4 min.", "r²SCAN single point, 30 runs (spin-polarised): from 12 s to 63 s (both of those: 16 atoms, 160 k-points, light settings) on 16 vCPUs (AMD EPYC), summing to 20 min.", "r²SCAN relaxation, 3 runs (160 k-points, 4 steps): from 15 s (16 atoms) to 99 s (32 atoms, spin-polarised) on 16 vCPUs (AMD EPYC), summing to 2.3 min.", "r²SCAN single point, 2 runs (16 atoms, 160 k-points, spin-polarised, light settings): 3.1 to 3.9 min each on 16 vCPUs (AMD EPYC).", "r²SCAN single point with band energies (32 atoms, 160 k-points, bands at 66 k-points, spin-polarised): 2.0 min on 16 vCPUs (AMD EPYC).", "r²SCAN single point with density of states (32 atoms, 32 k-points, 256-point k-mesh for the density of states, spin-polarised): 42 s on 16 vCPUs (AMD EPYC).", "r²SCAN+SOC single point with density of states (32 atoms, 32 k-points, 256-point k-mesh for the density of states): 25 min on 16 vCPUs (AMD EPYC).", "Together these used 16 vCPU-hours."]}}